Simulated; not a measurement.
{"formula": "Ni2Rh4IrPt2", "space_group": "C2/m", "property": "Mössbauer parameters", "of": {"nucleus": "193Ir"}, "method": {"name": "r²SCAN", "program": "dft", "known_error": "These runs use the DFT code's usual PAW data, as the ground state did."}, "notes": ["The hyperfine field rests on the calculated magnetic order, leaves out its orbital and dipolar parts, which can be as large, and isn't given as a value. It has hardly been tested at this nucleus, and may be several times off.", "Spin–orbit coupling is left out, which can move the gradients at and beside Ir and Pt. In our tests it moved some heavy elements' by next to nothing, and Bi's in Bi₂Se₃ by over half.", "The gradients are those of the magnetic state, whose order, uneven filling of the orbitals or slight distortion can give a site a gradient or an asymmetry that the structure's symmetry forbids.", "Where the asymmetry is near 1, the signs and Vzz's axis say little.", "The remaining notes are on the crystal's structure and ground state.", "r²SCAN can give a metal moments that are too large, or that the real one lacks, and can choose the wrong order."], "caution": "The crystal's structure or ground state is in some doubt; see the notes after the results.", "structure": {"cell": {"a": 11.449, "b": 3.786, "c": 5.947, "beta": 108.21}, "sites": [["Ni", "4i", 0.1078, 0, 0.6628], ["Rh", "4i", 0.2217, 0, 0.3425], ["Rh", "4i", 0.4443, 0, 0.6596], ["Ir", "2a", 0, 0, 0], ["Pt", "4i", 0.3344, 0, 0.0037]], "relaxed_in": "r²SCAN", "starting_structure": "a calculated one from the Alexandria database"}, "values": {"sites": {"Ir": {"isomer_shift_mm_per_s": 0.25, "quadrupole_splitting_mm_per_s": -0.92, "Vzz_1e21_V_per_m2": -5.37, "asymmetry": 0.82, "Vzz_axis": "at 29° to its shortest bond (to Ni)", "contact_hyperfine_field_T": null}}}, "ground_state": {"method": "r²SCAN", "program": "dft", "energy_above_hull_meV_per_atom": 69, "magnetic_order": "ferromagnetic", "kind_of_order_is_decided_in_this_method": false}, "notes_on_the_results": {"notes": ["The parameters are for atoms at rest. Velocities are for the γ ray of 73 keV. The splitting has the sign of eQVzz, for the ground level's tabulated quadrupole moment Q of +751 mb (Stone, IAEA, INDC(NDS)-0833, 2021).", "At Ir the calculation gives a contact hyperfine field of −41.1 T, counted as positive along the crystal's net spin moment.", "By Löwdin's projections in the DFT code, Ir's d orbitals hold 7.90 electrons, and dxy + dx²−y² − (dxz + dyz)/2 − dz² is −0.10, with z along the axis of Vzz. These counts move charge from anions to cations, so they compare only between sites with like neighbours, and to about 0.03 electron. A positive imbalance makes Vzz more positive, but uneven p orbitals, which aren't counted, often outweigh it.", "The isomer shift is against Ir metal, from the density at the nucleus by a straight line that is fitted to the measured shifts of 7 sites. So few sites make the known error itself unsure, and five of them are complex ions, which we calculated in salts of our own choice.", "The remaining notes are on the crystal's structure and ground state.", "The magnetic order is undecided, since the lowest states are too close to rank with confidence."]}, "run_times": {"this_property": ["r²SCAN single point with electric field gradients (9 atoms, 3,402 k-points, spin-polarised): 4.2 min on 16 vCPUs (Intel Xeon).", "r²SCAN single point with electric field gradients on a coarser k-mesh as a check (9 atoms, 1,617 k-points, spin-polarised): 90 s on 16 vCPUs (Intel Xeon).", "r²SCAN single point (9 atoms, 864 k-points, spin-polarised): 85 s on 16 vCPUs (AMD EPYC).", "Together these used 1.9 vCPU-hours."]}}